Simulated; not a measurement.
{"formula": "Ti2CrIr2AgAl2", "space_group": "P-4m2", "property": "electric field gradients and quadrupole couplings", "method": {"name": "r²SCAN", "program": "dft", "known_error": "These runs use the DFT code's usual PAW data, as the ground state did."}, "notes": ["The gradients are for atoms at rest. Vzz is the tensor's principal value of largest size. A coupling is the size of eQVzz/h, for the isotope's tabulated quadrupole moment Q (Stone, IAEA, INDC(NDS)-0833, 2021). A site's number counts its element's sites in the structure's order.", "Spin–orbit coupling is left out, which can move the gradients at and beside Ir. In our tests it moved some heavy elements' by next to nothing, and Bi's in Bi₂Se₃ by over half.", "The gradients are those of the magnetic state, whose order, uneven filling of the orbitals or slight distortion can give a site a gradient or an asymmetry that the structure's symmetry forbids. Where it makes a site's atoms differ, the largest is given. An NQR line leaves out the hyperfine field of that order, which would split it.", "The remaining notes are on the crystal's structure and ground state.", "r²SCAN puts the magnetic metals Cr, Fe and Co too low in energy beside many of their compounds, so one that has been made can seem unstable, most of all where that element is among its competing phases.", "r²SCAN can give a metal moments that are too large, or that the real one lacks, and can choose the wrong order."], "caution": "Some of these results are doubtful; see the notes after them.", "structure": {"cell": {"a": 4.337, "c": 6.172}, "sites": [["Ti", "2g", 0, 0.5, 0.24], ["Cr", "1a", 0, 0, 0], ["Ir", "1b", 0.5, 0.5, 0], ["Ir", "1d", 0, 0, 0.5], ["Ag", "1c", 0.5, 0.5, 0.5], ["Al", "2g", 0, 0.5, 0.7524]], "relaxed_in": "r²SCAN", "starting_structure": "a calculated one from the Open Quantum Materials Database"}, "values": {"sites": {"Ti": {"Vzz_1e21_V_per_m2": -0.5, "asymmetry": 0.36, "isotope": "49Ti", "quadrupole_coupling_size_MHz": 3.0, "highest_NQR_line_MHz": 0.633}, "Cr": {"Vzz_1e21_V_per_m2": 0.43, "asymmetry": 0.0, "isotope": "53Cr", "quadrupole_coupling_size_MHz": 1.55, "highest_NQR_line_MHz": 0.773}, "Ir1": {"Vzz_1e21_V_per_m2": 5.27, "asymmetry": 0.0, "Vzz_axis": "along c", "isotope": "191Ir", "quadrupole_coupling_size_MHz": 104, "highest_NQR_line_MHz": 52.0}, "Ir2": {"Vzz_1e21_V_per_m2": -5.51, "asymmetry": 0.0, "Vzz_axis": "along c", "isotope": "191Ir", "quadrupole_coupling_size_MHz": 109, "highest_NQR_line_MHz": 54.3}, "Ag": {"Vzz_1e21_V_per_m2": 0.36, "asymmetry": 0.0}, "Al": {"Vzz_1e21_V_per_m2": -0.64, "asymmetry": 0.69, "isotope": "27Al", "quadrupole_coupling_size_MHz": 2.28, "highest_NQR_line_MHz": 0.635}}}, "ground_state": {"method": "r²SCAN", "program": "dft", "energy_above_hull_meV_per_atom": 78, "magnetic_order": "ferromagnetic"}, "notes_on_the_results": {"notes": ["By Löwdin's projections in the DFT code, Ir1's d orbitals hold 8.03 electrons, and dxy + dx²−y² − (dxz + dyz)/2 − dz² is −0.11, with z along the axis of Vzz; Ir2's d orbitals hold 8.12 electrons, and dxy + dx²−y² − (dxz + dyz)/2 − dz² is +0.12, with z along the axis of Vzz. These counts move charge from anions to cations, so they compare only between sites with like neighbours, and to about 0.03 electron. A positive imbalance makes Vzz more positive, but uneven p orbitals, which aren't counted, often outweigh it.", "The gradient at Ir1 and Ir2 is less sure than the known error says.", "At Ti, Cr, Ag and Al, a coarser mesh of k-points may change the gradient by up to a quarter, or by 0.04 × 10²¹ V/m² where it is small."]}, "run_times": {"this_property": ["r²SCAN single point with electric field gradients (8 atoms, 3,388 k-points, spin-polarised): 9.8 min on 4 vCPUs (Intel Xeon).", "r²SCAN single point with electric field gradients on a coarser k-mesh as a check (8 atoms, 1,694 k-points, spin-polarised): 1.9 min on 4 vCPUs (Intel Xeon).", "r²SCAN single point (8 atoms, 720 k-points, spin-polarised): 1.9 min on 4 vCPUs (AMD EPYC).", "Together these used 54 vCPU-minutes."]}}